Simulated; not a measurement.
{"formula": "ScRhPtSn", "space_group": "F-43m", "property": "band gap", "method": {"name": "HSE06, without phonons or spin–orbit coupling", "program": "dft", "known_error": "In our tests HSE06 closed several narrow gaps, of up to 0.3 eV, and an optical one of 0.75 eV. A zero can also be false where the real crystal has a lower symmetry."}, "structure": {"cell": {"a": 6.485}, "sites": [["Sc", "4a", 0, 0, 0], ["Rh", "4c", 0.25, 0.25, 0.25], ["Pt", "4d", 0.75, 0.75, 0.75], ["Sn", "4b", 0.5, 0.5, 0.5]], "relaxed_in": "r²SCAN", "starting_structure": "a calculated one from the Alexandria database"}, "values": {"band_gap_eV": 0.0, "band_gap_with_spin_orbit_eV": null}, "ground_state": {"method": "r²SCAN", "program": "dft", "energy_above_hull_meV_per_atom": 83, "band_gap_eV": 0.0, "band_gap_with_spin_orbit_eV": 0.0, "magnetic_order": "none"}, "notes_on_the_results": {"notes": ["HSE06 with spin–orbit coupling wasn't run, since so plain a metal would have no gap with it either."]}, "run_times": {"this_property": ["HSE06 single point with band energies (4 atoms, 6×6×6 k-mesh, bands at 5 k-points): 10 s on 16 vCPUs (AMD EPYC)."]}}